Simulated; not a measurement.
{"formula": "Rb3NiH5", "space_group": "P4/mbm", "property": "electric field gradients and quadrupole couplings", "method": {"name": "r²SCAN", "program": "our DFT code", "known_error": "In our tests on 74 crystals, 83 quadrupole couplings of various elements lay typically 10% from the measured ones, and within 25% four times in five, though small ones can be far off."}, "notes": ["The gradients are for atoms at rest. Vzz is the tensor's principal value of largest size. A coupling is the size of eQVzz/h, for the isotope's tabulated quadrupole moment Q (Stone, IAEA, INDC(NDS)-0833, 2021). A site's number counts its element's sites in the structure's order.", "The gradient at Ni is less sure than the known error says. In our repeats of gradients over 0.3 × 10²¹ V/m² that passed our other checks, our DFT code's and VASP's sizes differed by over a quarter at 17 of 48 sites of Ni and 12 of 44 of Ir, against 4% of all others.", "Our tests had no ²H.", "The remaining notes are on the crystal's structure and ground state.", "The gap in r²SCAN is typically 20 to 30% too narrow, by our tests."], "structure": {"cell": {"a": 7.627, "c": 5.885}, "sites": [["Rb", "2a", 0, 0, 0], ["Rb", "4h", 0.1826, 0.6826, 0.5], ["Ni", "2d", 0, 0.5, 0], ["H", "2b", 0, 0, 0.5], ["H", "8k", 0.399, 0.899, 0.1821]], "relaxed_in": "r²SCAN", "starting_structure": "a guess, made by putting other elements into another crystal's structure, and relaxing or resizing it with learned potentials"}, "values": {"sites": {"Rb1": {"Vzz_1e21_V_per_m2": -2.67, "asymmetry": 0.0, "Vzz_axis": "along c (towards a neighbouring H)", "isotope": "87Rb", "quadrupole_coupling_size_MHz": 8.61, "highest_NQR_line_MHz": 4.31}, "Rb2": {"Vzz_1e21_V_per_m2": -3.14, "asymmetry": 0.05, "Vzz_axis": "at right angles to c", "isotope": "87Rb", "quadrupole_coupling_size_MHz": 10.1, "highest_NQR_line_MHz": 5.07}, "Ni": {"Vzz_1e21_V_per_m2": 0.75, "asymmetry": 0.74, "isotope": "61Ni", "quadrupole_coupling_size_MHz": 2.92, "highest_NQR_line_MHz": 1.59}, "H1": {"Vzz_1e21_V_per_m2": -0.039, "asymmetry": 0.0, "isotope": "2H", "quadrupole_coupling_size_MHz": 0.0027, "highest_NQR_line_MHz": 0.002}, "H2": {"Vzz_1e21_V_per_m2": 1.08, "asymmetry": 0.1, "isotope": "2H", "quadrupole_coupling_size_MHz": 0.074, "highest_NQR_line_MHz": 0.058}}}, "ground_state": {"method": "r²SCAN", "program": "our DFT code", "energy_above_hull_meV_per_atom": 17, "magnetic_order": "none"}, "run_times": {"this_property": ["Our DFT code, r²SCAN single point with electric field gradients (18 atoms, 175 k-points): 20 s on 4 vCPUs (Intel Xeon)."]}}